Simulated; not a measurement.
{"formula": "SnN2S2", "space_group": "C2/m", "property": "orbital make-up of the electronic states", "method": {"name": "r²SCAN+rVV10, with Löwdin's projections of the states", "program": "our DFT code", "known_error": "In our tests on 61 crystals, our DFT code and VASP agreed within 0.05 eV on a centre and 1 point on a share nine times in ten, but another choice of orbitals often changes a share by 10 to 60% of itself, and typically moves a centre by 0.1 eV, or by 0.3 for an early metal's d and 0.7 for a metal's p."}, "notes": ["Our DFT code projects the states on free atoms' orbitals, made orthogonal by Löwdin's method, and our own script averages over energy, so counts and shares are approximate.", "A shell's centre is the mean energy of the middle 80% of its filled states, over all its element's atoms, and its marks are the means around their 10% and 90% points. Its count includes its share of the bonds, so a formally empty shell has one too.", "Energies are from the valence-band top, and states are counted down to −12 eV, or −17 for Sn 5s. A shell may have gaps between its marks, so its centre is a mean and needn't be a level. Weight in a distant band can pull a mark far out, and the centre too.", "The shares of the highest filled and the lowest empty state are means over any states that are degenerate with them. Those within 0.3 eV can differ, since a flatter band nearby can outweigh that state.", "The rest of the states lies in shells that aren't named, such as most elements' outer s, or in no orbital, as between the atoms.", "These states are calculated without spin–orbit coupling, which would split Sn 5p.", "The remaining notes are on the crystal's structure and ground state.", "The gap in r²SCAN+rVV10 is typically 20 to 30% too narrow, by our tests."], "caution": "Some of these results are doubtful; see the notes after them.", "structure": {"cell": {"a": 6.34, "b": 3.655, "c": 9.993, "beta": 107.83}, "sites": [["Sn", "2a", 0, 0, 0], ["N", "4i", 0.0787, 0, 0.5425], ["S", "4i", 0.4075, 0, 0.1539]], "relaxed_in": "r²SCAN+rVV10", "starting_structure": "a calculated one from the Alexandria database"}, "values": {"filled_shells": {"Sn 5s": {"electrons_per_atom": 1.2, "centre_eV": -7.36, "lower_mark_eV": -13.3, "upper_mark_eV": -5.0}, "Sn 5p": {"electrons_per_atom": 1.6, "centre_eV": -3.62, "lower_mark_eV": -10.5, "upper_mark_eV": -1.6}, "N 2p": {"electrons_per_atom": 3.0, "centre_eV": -5.06, "lower_mark_eV": -6.9, "upper_mark_eV": -3.8}, "S 3p": {"electrons_per_atom": 4.5, "centre_eV": -1.68, "lower_mark_eV": -4.9, "upper_mark_eV": -0.3}}, "shares_within_0.3_eV_of_the_valence_band_top_percent": {"S 3p": 97, "Sn 5p": 1, "the rest": 2}, "shares_within_0.3_eV_of_the_conduction_band_bottom_percent": {"S 3p": 51, "Sn 5s": 38, "Sn 5p": 1, "N 2p": 1, "the rest": 9}, "shares_of_the_highest_filled_state_percent": {"S 3p": 98, "the rest": 2}, "shares_of_the_lowest_empty_state_percent": {"S 3p": 50, "Sn 5s": 38, "N 2p": 2, "the rest": 10}}, "ground_state": {"method": "r²SCAN+rVV10", "program": "our DFT code", "energy_above_hull_meV_per_atom": 11, "magnetic_order": "none"}, "notes_on_the_results": {"notes": ["What a shell has below the lowest energy that is counted, as in the 2s bands of N, O and F, is left out, so its count can be short. That limit may run through a band here, so the marks and centres of Sn 5p may depend on it.", "The remaining notes are on the crystal's structure and ground state.", "The crystal's relaxation began in space group P-1 with 5 atoms in the primitive cell, and ended within 0.03 Å of the higher symmetry of space group C2/m."]}, "run_times": {"this_property": ["Our DFT code, r²SCAN+rVV10 single point with density of states (5 atoms, 192 k-points, 1,944-point k-mesh for the density of states): 15 s on 16 vCPUs (AMD EPYC)."]}}